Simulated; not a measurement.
{"material": "TiAl₃ on O-terminated diamond(001)", "family": "contacts to diamond", "design": {"semiconductor": "diamond", "face": "(001)", "contact": "TiAl3", "termination": "O"}, "name": "TiAl₃ on O-terminated diamond(001)", "semiconductor": "diamond", "semiconductor_face": "(001)", "contact": "TiAl3", "contact_structure": "D0₂₂", "contact_space_group": "I4/mmm", "spin": "none, so any magnetic order is left out", "terminating_element": "O", "segregated_element": null, "method": "Periodic cells of alternating semiconductor and contact, each with two interfaces and its own orientation of the contact, which takes the strain. The learned potential PET-MAD chose each cell's endings and arrangement. Our DFT code then relaxed all but the semiconductor's middle in r²SCAN (PAW, 480 eV). A barrier joins r²SCAN's Fermi level to the bulk's HSE06 band edges through the electrostatic potential in that middle, with spin–orbit coupling in the valence edge. It and the interface energy are means of the cell's two interfaces. The interface energy is against the bulk semiconductor and the strained contact, whose strain energy is the learned potential's, at the chemical potentials given, which are in the middle of any range that is left free, and against the pure element for any added atoms. That with no reservoir has each cell at the potentials that favour it least, of those that the two crystals allow. A relaxation has settled once its forces are under 0.12 eV/Å and the next step promises under 0.03 eV, or once they are under 0.35 eV/Å and two steps have gained under 0.03 eV.", "check_against_measurements": {"summary": "This method failed its comparison with measurements on such contacts. Against published hole barriers of 38 contacts on bare or terminated diamond, it was 0.62 eV off (root mean square), and 0.31 eV too high on average. The difference between two contacts or terminations was 0.66 eV off, which ties with the 0.67 eV of predicting none. Compounds and interface energies are unchecked. That comparison came before terminated faces were made to keep their order, and a rerun of most of those cases was no better. The calculated gap is 5.30 eV, against a measured 5.47 (as quoted by Baumann and Nemanich, Journal of Applied Physics 83, 2072, 1998). So these values are this method's, and aren't known to be a real contact's.", "properties": {}}, "notes": ["the interface energy includes the added atoms' binding, against their own gas or crystal, so it can be negative", "every interface is clean and at 0 K; the search lets the outer 3 to 4 Å of each crystal mix, which for a reactive metal can take up most or all of the contact, as that may be only 11 Å thick", "the search is short and can miss the lowest arrangement, and the barriers have no image lowering or band bending", "the k-mesh is shifted to leave out the zone's centre, so states at a band's very edge aren't sampled; a negative barrier means that the Fermi level lies in the band, and its size is rough", "VASP supplied the band edges' small steps from the k-mesh to the true extrema, and the spin–orbit shift", "each face has one terminating atom for each of its outer atoms, and the search favoured arrangements that keep that layer on it under the contact"], "electron_barrier_eV": 2.81, "hole_barrier_eV": 2.49, "hse06_band_gap_eV": 5.3, "interface_energy_J_per_m2": -4.6, "interface_energy_with_no_reservoir_J_per_m2": -4.39, "values_are": "means over the cells", "cells_without_a_result": 0, "barrier_standard_error_eV": 0.37, "barrier_standard_error_is": "from the 0.52 eV by which such a contact's cells usually scatter", "chemical_potentials_against_the_elements_eV": {"C": 0.0, "Ti": -0.87, "Al": -0.29}, "cells": [{"contact_face": "(112)", "contact_strains_percent": [-0.6, -6.9], "area_angstrom2": 25.4, "formula": "C88Al14O8Ti6", "electron_barrier_eV": 3.08, "hole_barrier_eV": 2.21, "interface_energy_J_per_m2": -4.91, "rough_electron_barriers_at_the_semiconductors_upper_and_lower_faces_from_the_field_in_its_middle_eV": [3.14, 3.03], "k_mesh": [6, 6, 1], "largest_force_eV_per_angstrom": 0.269, "relaxation_settled": true, "thickest_mixed_layer_angstrom": 0.0, "contact_atoms": 20, "contact_atoms_over_3.6_angstrom_from_the_semiconductors": 16, "structure_from_the_learned_potential": {"lattice_angstrom": [[5.035, 0.0, 0.0], [0.0, 5.035, 0.0], [1.53, -1.127, 34.585]], "species": ["Ti", "Al", "Al", "Al", "Ti", "Al", "O", "O", "O", "O", "C", "C", "C", "C", "C", "C", "C", "C", "C", "C", "C", "C", "C", "C", "C", "C", "C", "C", "C", "C", "C", "C", "C", "C", "C", "C", "C", "C", "C", "C", "C", "C", "C", "C", "C", "C", "C", "C", "C", "C", "C", "C", "C", "C", "C", "C", "C", "C", "C", "C", "C", "C", "C", "C", "C", "C", "C", "C", "C", "C", "C", "C", "C", "C", "C", "C", "C", "C", "C", "C", "C", "C", "C", "C", "C", "C", "C", "C", "C", "C", "C", "C", "C", "C", "C", "C", "C", "C", "O", "O", "O", "O", "Ti", "Al", "Al", "Al", "Al", "Ti", "Al", "Al", "Al", "Ti", "Al", "Al", "Al", "Ti"], "cartesian_positions_angstrom": [[1.301, 0.004, -13.483], [1.339, 2.521, -13.454], [3.846, 1.258, -13.355], [3.849, 3.782, -13.354], [2.468, 2.512, -11.094], [5.024, 5.029, -10.883], [3.756, 1.237, -10.192], [3.755, 3.79, -10.187], [1.238, 3.79, -10.15], [1.234, 1.232, -10.15], [3.345, 1.25, -8.845], [3.35, 3.785, -8.84], [1.695, 3.788, -8.83], [1.692, 1.25, -8.83], [3.702, -0.001, -8.024], [3.696, 2.517, -8.036], [1.352, 0.002, -8.013], [1.348, 2.518, -8.026], [0.004, 2.517, -7.211], [5.047, 0.001, -7.203], [2.522, 2.514, -7.046], [2.528, -0.0, -7.038], [-0.002, 3.776, -6.279], [5.04, 1.261, -6.276], [2.525, 1.259, -6.18], [2.525, 3.772, -6.186], [3.79, 3.784, -5.343], [3.795, 1.261, -5.336], [1.253, 1.262, -5.341], [1.252, 3.78, -5.345], [1.248, 5.039, -4.45], [3.789, 2.527, -4.451], [1.244, 2.521, -4.45], [3.789, 0.0, -4.446], [2.518, 2.518, -3.561], [2.518, 0.0, -3.561], [0.0, 2.518, -3.561], [0.0, 0.0, -3.561], [2.518, 3.777, -2.67], [2.518, 1.259, -2.67], [0.0, 3.777, -2.67], [0.0, 1.259, -2.67], [3.777, 1.259, -1.78], [3.777, 3.777, -1.78], [1.259, 1.259, -1.78], [1.259, 3.777, -1.78], [3.777, 2.518, -0.89], [3.777, 5.036, -0.89], [1.259, 2.518, -0.89], [1.259, 5.036, -0.89], [0.0, 0.0, 0.0], [0.0, 2.518, 0.0], [2.518, 0.0, 0.0], [2.518, 2.518, 0.0], [0.0, 1.259, 0.89], [0.0, 3.777, 0.89], [2.518, 1.259, 0.89], [2.518, 3.777, 0.89], [1.259, 3.777, 1.78], [1.259, 1.259, 1.78], [3.777, 3.777, 1.78], [3.777, 1.259, 1.78], [1.259, 0.0, 2.67], [1.259, 2.518, 2.67], [3.777, 0.0, 2.67], [3.777, 2.518, 2.67], [2.518, 2.518, 3.561], [2.518, 0.0, 3.561], [5.036, 2.518, 3.561], [5.036, 0.0, 3.561], [2.514, 3.778, 4.447], [2.51, 1.258, 4.444], [5.031, 1.258, 4.456], [-0.006, 3.777, 4.454], [1.267, 1.264, 5.34], [3.76, 3.776, 5.345], [3.757, 1.26, 5.338], [1.267, 3.782, 5.34], [3.757, 2.514, 6.227], [1.263, 0.004, 6.225], [3.756, 5.038, 6.227], [1.264, 2.523, 6.225], [-0.004, 2.518, 7.065], [-0.006, 5.043, 7.067], [2.505, -0.002, 7.163], [2.509, 2.521, 7.16], [-0.006, 1.265, 7.921], [-0.001, 3.78, 7.924], [2.508, 1.26, 8.084], [2.498, 3.774, 8.083], [3.852, 1.256, 8.894], [3.839, 3.782, 8.893], [1.167, 1.264, 8.908], [1.17, 3.781, 8.929], [4.192, 2.525, 9.694], [4.199, 5.031, 9.703], [0.796, 2.519, 9.728], [0.804, 0.009, 9.729], [3.767, 2.482, 11.017], [3.781, 0.03, 11.028], [1.169, 0.04, 11.086], [1.16, 2.496, 11.086], [2.502, 3.777, 11.819], [4.954, 1.264, 11.942], [1.144, 2.637, 14.236], [3.642, 3.917, 14.256], [1.152, 0.133, 14.241], [3.69, 1.403, 14.396], [0.067, 1.392, 16.625], [2.545, 2.652, 16.572], [2.546, 0.137, 16.577], [0.021, 3.912, 16.537], [1.423, 3.909, 18.841], [3.971, 0.129, 18.882], [3.97, 2.654, 18.882], [1.459, 1.392, 18.908]]}, "structure_relaxed_in_r2scan": {"lattice_angstrom": [[5.035, 0.0, 0.0], [0.0, 5.035, 0.0], [1.895, -1.144, 34.615]], "species": ["Ti", "Al", "Al", "Al", "Ti", "Al", "O", "O", "O", "O", "C", "C", "C", "C", "C", "C", "C", "C", "C", "C", "C", "C", "C", "C", "C", "C", "C", "C", "C", "C", "C", "C", "C", "C", "C", "C", "C", "C", "C", "C", "C", "C", "C", "C", "C", "C", "C", "C", "C", "C", "C", "C", "C", "C", "C", "C", "C", "C", "C", "C", "C", "C", "C", "C", "C", "C", "C", "C", "C", "C", "C", "C", "C", "C", "C", "C", "C", "C", "C", "C", "C", "C", "C", "C", "C", "C", "C", "C", "C", "C", "C", "C", "C", "C", "C", "C", "C", "C", "O", "O", "O", "O", "Ti", "Al", "Al", "Al", "Al", "Ti", "Al", "Al", "Al", "Ti", "Al", "Al", "Al", "Ti"], "cartesian_positions_angstrom": [[1.122, 0.015, -13.508], [1.078, 2.533, -13.337], [3.643, 1.265, -13.358], [3.642, 3.798, -13.355], [2.467, 2.519, -11.087], [5.026, 5.036, -10.905], [3.751, 1.234, -10.181], [3.75, 3.803, -10.18], [1.228, 3.805, -10.142], [1.226, 1.233, -10.145], [3.34, 1.251, -8.852], [3.339, 3.787, -8.851], [1.678, 3.787, -8.834], [1.679, 1.252, -8.838], [3.694, 0.002, -8.026], [3.699, 2.519, -8.037], [1.343, 0.003, -8.01], [1.335, 2.518, -8.021], [-0.001, 2.514, -7.211], [5.034, 0.002, -7.211], [2.52, 2.525, -7.046], [2.522, 0.003, -7.034], [0.001, 3.777, -6.286], [5.035, 1.256, -6.279], [2.526, 1.267, -6.188], [2.526, 3.778, -6.181], [3.795, 3.774, -5.342], [3.79, 1.258, -5.339], [1.254, 1.259, -5.346], [1.25, 3.775, -5.348], [1.245, 5.034, -4.456], [3.79, 2.518, -4.451], [1.246, 2.518, -4.455], [3.79, -0.003, -4.452], [2.518, 2.518, -3.561], [2.518, 0.0, -3.561], [0.0, 2.518, -3.561], [0.0, 0.0, -3.561], [2.518, 3.777, -2.67], [2.518, 1.259, -2.67], [0.0, 3.777, -2.67], [0.0, 1.259, -2.67], [3.777, 1.259, -1.78], [3.777, 3.777, -1.78], [1.259, 1.259, -1.78], [1.259, 3.777, -1.78], [3.777, 2.518, -0.89], [3.777, 5.036, -0.89], [1.259, 2.518, -0.89], [1.259, 5.036, -0.89], [0.0, 0.0, 0.0], [0.0, 2.518, 0.0], [2.518, 0.0, 0.0], [2.518, 2.518, 0.0], [0.0, 1.259, 0.89], [0.0, 3.777, 0.89], [2.518, 1.259, 0.89], [2.518, 3.777, 0.89], [1.259, 3.777, 1.78], [1.259, 1.259, 1.78], [3.777, 3.777, 1.78], [3.777, 1.259, 1.78], [1.259, 0.0, 2.67], [1.259, 2.518, 2.67], [3.777, 0.0, 2.67], [3.777, 2.518, 2.67], [2.518, 2.518, 3.561], [2.518, 0.0, 3.561], [5.036, 2.518, 3.561], [5.036, 0.0, 3.561], [2.52, 3.776, 4.446], [2.518, 1.259, 4.449], [5.028, 1.259, 4.456], [-0.007, 3.776, 4.454], [1.268, 1.257, 5.337], [3.762, 3.778, 5.345], [3.76, 1.262, 5.35], [1.269, 3.781, 5.331], [3.758, 2.523, 6.237], [1.271, -0.002, 6.227], [3.759, 5.035, 6.234], [1.268, 2.522, 6.219], [0.002, 2.525, 7.068], [0.0, 5.037, 7.069], [2.511, 0.003, 7.172], [2.505, 2.52, 7.168], [-0.002, 1.264, 7.92], [-0.002, 3.78, 7.927], [2.512, 1.263, 8.094], [2.513, 3.778, 8.096], [3.849, 1.261, 8.894], [3.851, 3.78, 8.905], [1.176, 1.264, 8.911], [1.175, 3.78, 8.922], [4.195, 2.522, 9.717], [4.198, 5.037, 9.717], [0.81, 2.522, 9.735], [0.813, 0.005, 9.734], [3.797, 2.48, 11.039], [3.8, 0.045, 11.038], [1.18, 0.042, 11.074], [1.178, 2.484, 11.075], [2.503, 3.78, 11.848], [4.975, 1.262, 11.972], [1.328, 2.632, 14.252], [3.882, 3.906, 14.175], [1.339, 0.126, 14.261], [3.849, 1.388, 14.453], [0.231, 1.387, 16.665], [2.727, 2.651, 16.591], [2.731, 0.129, 16.599], [0.19, 3.906, 16.549], [1.594, 3.907, 18.858], [4.128, 0.131, 18.924], [4.126, 2.647, 18.922], [1.624, 1.39, 18.955]]}}, {"contact_face": "(101)", "contact_strains_percent": [1.3, -7.0], "area_angstrom2": 50.7, "formula": "C176Al35O16Ti12", "electron_barrier_eV": 2.54, "hole_barrier_eV": 2.76, "interface_energy_J_per_m2": -4.28, "k_mesh": [6, 4, 1], "largest_force_eV_per_angstrom": 0.282, "relaxation_settled": true, "thickest_mixed_layer_angstrom": 0.0, "contact_atoms": 47, "contact_atoms_over_3.6_angstrom_from_the_semiconductors": 37, "structure_from_the_learned_potential": {"lattice_angstrom": [[5.035, 0.0, 0.0], [0.0, 10.071, 0.0], [1.196, 1.636, 37.033]], "species": ["Al", "Al", "Al", "Al", "Al", "Al", "Al", "Ti", "Ti", "Al", "Ti", "Al", "O", "O", "O", "O", "O", "O", "O", "O", "C", "C", "C", "C", "C", "C", "C", "C", "C", "C", "C", "C", "C", "C", "C", "C", "C", "C", "C", "C", "C", "C", "C", "C", "C", "C", "C", "C", "C", "C", "C", "C", "C", "C", "C", "C", "C", "C", "C", "C", "C", "C", "C", "C", "C", "C", "C", "C", "C", "C", "C", "C", "C", "C", "C", "C", "C", "C", "C", "C", "C", "C", "C", "C", "C", "C", "C", "C", "C", "C", "C", "C", "C", "C", "C", "C", "C", "C", "C", "C", "C", "C", "C", "C", "C", "C", "C", "C", "C", "C", "C", "C", "C", "C", "C", "C", "C", "C", "C", "C", "C", "C", "C", "C", "C", "C", "C", "C", "C", "C", "C", "C", "C", "C", "C", "C", "C", "C", "C", "C", "C", "C", "C", "C", "C", "C", "C", "C", "C", "C", "C", "C", "C", "C", "C", "C", "C", "C", "C", "C", "C", "C", "C", "C", "C", "C", "C", "C", "C", "C", "C", "C", "C", "C", "C", "C", "C", "C", "C", "C", "C", "C", "C", "C", "C", "C", "C", "C", "C", "C", "C", "C", "C", "C", "C", "C", "O", "O", "O", "O", "O", "O", "O", "O", "Al", "Al", "Al", "Al", "Al", "Al", "Al", "Al", "Ti", "Ti", "Ti", "Al", "Al", "Al", "Al", "Al", "Al", "Al", "Al", "Al", "Ti", "Ti", "Ti", "Al", "Al", "Al", "Al", "Al", "Al", "Al", "Al", "Al", "Ti", "Ti", "Ti"], "cartesian_positions_angstrom": [[1.219, 6.611, -14.31], [2.717, 9.759, -14.291], [4.672, 3.336, -14.014], [3.941, 7.462, -13.382], [0.269, 0.531, -13.348], [2.338, 4.518, -13.235], [2.742, 1.867, -12.871], [4.922, 5.075, -11.739], [0.109, 2.319, -11.35], [4.972, 7.716, -11.035], [2.531, 0.106, -10.957], [2.48, 5.026, -10.695], [1.161, 6.296, -10.225], [1.194, 8.807, -10.198], [3.815, 3.794, -10.205], [1.197, 3.798, -10.202], [3.777, 6.287, -10.161], [3.769, 8.794, -10.142], [3.886, 1.252, -10.151], [1.295, 1.28, -10.081], [0.822, 8.813, -8.838], [4.226, 3.771, -8.846], [0.801, 6.295, -8.838], [0.802, 3.781, -8.839], [4.209, 8.821, -8.817], [4.213, 6.283, -8.813], [4.243, 1.246, -8.815], [0.835, 1.248, -8.783], [1.186, 7.553, -8.026], [1.177, 5.038, -8.027], [3.858, 2.512, -8.026], [3.861, 5.023, -8.017], [3.864, 7.554, -8.014], [1.175, 2.522, -8.018], [3.86, 10.069, -8.003], [1.182, 10.058, -8.001], [2.522, 5.022, -7.204], [2.527, 7.542, -7.206], [2.516, 2.512, -7.212], [2.52, 10.077, -7.187], [0.007, 7.555, -7.038], [5.036, 5.036, -7.035], [5.036, 2.524, -7.036], [5.038, 10.071, -7.021], [2.524, 1.263, -6.265], [2.516, 8.81, -6.282], [2.522, 6.284, -6.28], [2.517, 3.763, -6.279], [0.007, 6.296, -6.181], [5.034, 1.264, -6.168], [5.033, 3.778, -6.177], [0.007, 8.81, -6.175], [1.272, 1.262, -5.333], [3.766, 1.263, -5.325], [1.277, 8.814, -5.335], [1.278, 6.299, -5.339], [3.764, 8.814, -5.343], [3.768, 6.299, -5.335], [3.761, 3.787, -5.336], [1.273, 3.784, -5.337], [1.272, 2.524, -4.449], [1.274, 10.072, -4.447], [3.764, 7.561, -4.449], [3.763, -0.002, -4.448], [1.27, 5.042, -4.448], [3.764, 5.04, -4.446], [1.271, 7.556, -4.447], [3.763, 2.527, -4.449], [2.518, 7.553, -3.561], [2.518, 0.0, -3.561], [2.518, 2.518, -3.561], [2.518, 5.036, -3.561], [0.0, 7.553, -3.561], [0.0, 0.0, -3.561], [0.0, 2.518, -3.561], [5.036, 5.036, -3.561], [2.518, 8.812, -2.67], [2.518, 1.259, -2.67], [2.518, 3.777, -2.67], [2.518, 6.294, -2.67], [0.0, 8.812, -2.67], [0.0, 1.259, -2.67], [5.036, 3.777, -2.67], [5.036, 6.294, -2.67], [3.777, 6.294, -1.78], [3.777, 8.812, -1.78], [3.777, 1.259, -1.78], [3.777, 3.777, -1.78], [1.259, 6.294, -1.78], [1.259, 8.812, -1.78], [1.259, 1.259, -1.78], [1.259, 3.777, -1.78], [3.777, 7.553, -0.89], [3.777, 10.071, -0.89], [3.777, 2.518, -0.89], [3.777, 5.036, -0.89], [1.259, 7.553, -0.89], [1.259, 10.071, -0.89], [1.259, 2.518, -0.89], [1.259, 5.036, -0.89], [0.0, 5.036, 0.0], [0.0, 7.553, 0.0], [0.0, 0.0, 0.0], [0.0, 2.518, 0.0], [2.518, 5.036, 0.0], [2.518, 7.553, 0.0], [2.518, 0.0, 0.0], [2.518, 2.518, 0.0], [0.0, 6.294, 0.89], [0.0, 8.812, 0.89], [0.0, 1.259, 0.89], [5.036, 3.777, 0.89], [2.518, 6.294, 0.89], [2.518, 8.812, 0.89], [2.518, 1.259, 0.89], [2.518, 3.777, 0.89], [1.259, 3.777, 1.78], [1.259, 6.294, 1.78], [1.259, 8.812, 1.78], [1.259, 1.259, 1.78], [3.777, 3.777, 1.78], [3.777, 6.294, 1.78], [3.777, 8.812, 1.78], [3.777, 1.259, 1.78], [1.259, 5.036, 2.67], [1.259, 7.553, 2.67], [1.259, 0.0, 2.67], [1.259, 2.518, 2.67], [3.777, 5.036, 2.67], [3.777, 7.553, 2.67], [3.777, 0.0, 2.67], [3.777, 2.518, 2.67], [2.518, 2.518, 3.561], [2.518, 5.036, 3.561], [2.518, 7.553, 3.561], [2.518, 0.0, 3.561], [5.036, 2.518, 3.561], [5.036, 5.036, 3.561], [5.036, 7.553, 3.561], [0.0, 0.0, 3.561], [5.032, 3.776, 4.44], [-0.005, 8.813, 4.442], [5.033, 1.256, 4.443], [-0.003, 6.296, 4.442], [2.515, 6.295, 4.451], [2.517, 8.813, 4.454], [2.514, 3.775, 4.453], [2.512, 1.259, 4.453], [3.786, 6.289, 5.334], [1.24, 3.78, 5.336], [3.788, 8.812, 5.337], [1.242, 1.263, 5.338], [1.242, 8.816, 5.334], [3.788, 3.774, 5.334], [1.243, 6.299, 5.334], [3.786, 1.27, 5.335], [3.786, 7.552, 6.224], [1.244, 10.075, 6.228], [3.792, 5.031, 6.227], [1.236, 2.52, 6.229], [1.237, 7.559, 6.226], [1.242, 5.038, 6.222], [3.792, 10.077, 6.222], [3.781, 2.52, 6.232], [2.511, 7.552, 7.064], [2.516, 5.045, 7.057], [2.518, 10.082, 7.065], [2.508, 2.526, 7.069], [5.036, 5.034, 7.163], [5.029, 7.549, 7.171], [-0.002, 10.073, 7.166], [-0.009, 2.516, 7.17], [2.515, 6.297, 7.921], [2.52, 3.785, 7.918], [2.513, 8.817, 7.918], [2.515, 1.271, 7.93], [5.03, 3.774, 8.089], [5.036, 8.816, 8.092], [-0.009, 6.288, 8.089], [5.03, 1.257, 8.098], [3.686, 6.294, 8.905], [1.346, 3.786, 8.893], [1.335, 6.296, 8.891], [3.691, 8.808, 8.9], [3.688, 3.78, 8.911], [1.338, 1.268, 8.914], [1.339, 8.812, 8.92], [3.689, 1.271, 8.914], [3.346, 10.069, 9.691], [3.334, 5.038, 9.711], [1.708, 5.043, 9.695], [1.689, 7.546, 9.71], [3.326, 7.55, 9.721], [1.716, 10.08, 9.719], [1.696, 2.533, 9.72], [3.34, 2.528, 9.754], [1.157, 2.541, 11.006], [1.314, 5.06, 11.033], [3.74, 5.053, 11.049], [3.87, 10.038, 11.022], [1.284, 7.52, 11.048], [3.682, 7.519, 11.076], [3.831, 2.53, 11.075], [1.298, 10.067, 11.116], [5.053, 3.937, 11.656], [5.064, 1.3, 11.801], [4.999, 8.449, 11.872], [2.509, 6.214, 12.01], [2.613, -0.089, 12.452], [0.02, 5.201, 13.94], [1.641, 8.185, 13.973], [3.353, 1.912, 13.872], [0.824, 2.702, 14.532], [4.248, 9.416, 14.507], [2.56, 5.994, 14.814], [3.475, 3.706, 15.629], [0.084, 7.041, 15.685], [1.804, 0.338, 15.47], [0.993, 4.609, 16.479], [2.732, 8.043, 16.471], [4.368, 1.288, 16.387], [3.59, 5.614, 17.415], [0.279, 9.03, 17.341], [1.902, 2.243, 17.321], [1.18, 6.611, 18.228], [2.852, 9.996, 18.214], [4.495, 3.239, 18.238], [2.054, 4.23, 19.157], [3.791, 7.624, 19.1], [0.39, 0.916, 19.123], [4.678, 5.215, 20.054], [1.335, 8.573, 19.962], [2.968, 1.857, 20.016], [2.274, 6.239, 20.931], [3.895, 9.543, 20.885], [0.466, 2.855, 21.036], [4.903, 7.226, 21.741], [1.416, 0.45, 21.658], [3.056, 3.838, 21.756]]}, "structure_relaxed_in_r2scan": {"lattice_angstrom": [[5.035, 0.0, 0.0], [0.0, 10.071, 0.0], [1.181, 1.735, 37.191]], "species": ["Al", "Al", "Al", "Al", "Al", "Al", "Al", "Ti", "Ti", "Al", "Ti", "Al", "O", "O", "O", "O", "O", "O", "O", "O", "C", "C", "C", "C", "C", "C", "C", "C", "C", "C", "C", "C", "C", "C", "C", "C", "C", "C", "C", "C", "C", "C", "C", "C", "C", "C", "C", "C", "C", "C", "C", "C", "C", "C", "C", "C", "C", "C", "C", "C", "C", "C", "C", "C", "C", "C", "C", "C", "C", "C", "C", "C", "C", "C", "C", "C", "C", "C", "C", "C", "C", "C", "C", "C", "C", "C", "C", "C", "C", "C", "C", "C", "C", "C", "C", "C", "C", "C", "C", "C", "C", "C", "C", "C", "C", "C", "C", "C", "C", "C", "C", "C", "C", "C", "C", "C", "C", "C", "C", "C", "C", "C", "C", "C", "C", "C", "C", "C", "C", "C", "C", "C", "C", "C", "C", "C", "C", "C", "C", "C", "C", "C", "C", "C", "C", "C", "C", "C", "C", "C", "C", "C", "C", "C", "C", "C", "C", "C", "C", "C", "C", "C", "C", "C", "C", "C", "C", "C", "C", "C", "C", "C", "C", "C", "C", "C", "C", "C", "C", "C", "C", "C", "C", "C", "C", "C", "C", "C", "C", "C", "C", "C", "C", "C", "C", "C", "O", "O", "O", "O", "O", "O", "O", "O", "Al", "Al", "Al", "Al", "Al", "Al", "Al", "Al", "Ti", "Ti", "Ti", "Al", "Al", "Al", "Al", "Al", "Al", "Al", "Al", "Al", "Ti", "Ti", "Ti", "Al", "Al", "Al", "Al", "Al", "Al", "Al", "Al", "Al", "Ti", "Ti", "Ti"], "cartesian_positions_angstrom": [[1.268, 6.469, -14.419], [2.786, 9.633, -14.365], [4.704, 3.265, -14.112], [3.993, 7.331, -13.464], [0.39, 0.469, -13.409], [2.376, 4.419, -13.267], [2.822, 1.74, -12.924], [4.921, 5.044, -11.745], [0.128, 2.258, -11.465], [4.962, 7.726, -11.107], [2.522, 0.133, -10.93], [2.475, 4.996, -10.782], [1.16, 6.285, -10.231], [1.18, 8.796, -10.212], [3.784, 3.811, -10.174], [1.181, 3.812, -10.203], [3.769, 6.279, -10.16], [3.776, 8.786, -10.158], [3.89, 1.268, -10.153], [1.29, 1.294, -10.084], [0.815, 8.817, -8.861], [4.213, 3.782, -8.849], [0.796, 6.289, -8.857], [0.796, 3.784, -8.854], [4.203, 8.821, -8.836], [4.206, 6.284, -8.829], [4.239, 1.258, -8.827], [0.833, 1.262, -8.796], [1.181, 7.552, -8.043], [1.174, 5.037, -8.033], [3.853, 2.522, -8.026], [3.856, 5.033, -8.014], [3.853, 7.555, -8.023], [1.176, 2.529, -8.017], [3.855, 10.073, -8.017], [1.183, 10.065, -8.017], [2.517, 5.032, -7.21], [2.518, 7.553, -7.216], [2.514, 2.523, -7.213], [2.517, 10.074, -7.204], [0.001, 7.554, -7.046], [5.035, 5.036, -7.037], [5.032, 2.528, -7.036], [5.036, 10.066, -7.035], [2.517, 1.264, -6.282], [2.518, 8.813, -6.286], [2.514, 6.295, -6.289], [2.516, 3.775, -6.283], [0.003, 6.296, -6.187], [5.033, 1.262, -6.183], [5.035, 3.78, -6.179], [0.001, 8.81, -6.184], [1.27, 1.261, -5.341], [3.763, 1.259, -5.339], [1.272, 8.811, -5.342], [1.272, 6.295, -5.343], [3.764, 8.807, -5.343], [3.764, 6.296, -5.347], [3.763, 3.782, -5.34], [1.272, 3.777, -5.34], [1.272, 2.519, -4.45], [1.272, 10.071, -4.452], [3.764, 7.552, -4.451], [3.763, -0.003, -4.452], [1.271, 5.036, -4.451], [3.764, 5.039, -4.452], [1.272, 7.553, -4.452], [3.763, 2.52, -4.451], [2.518, 7.553, -3.561], [2.518, 0.0, -3.561], [2.518, 2.518, -3.561], [2.518, 5.036, -3.561], [0.0, 7.553, -3.561], [0.0, 0.0, -3.561], [0.0, 2.518, -3.561], [5.036, 5.036, -3.561], [2.518, 8.812, -2.67], [2.518, 1.259, -2.67], [2.518, 3.777, -2.67], [2.518, 6.294, -2.67], [0.0, 8.812, -2.67], [0.0, 1.259, -2.67], [5.036, 3.777, -2.67], [5.036, 6.294, -2.67], [3.777, 6.294, -1.78], [3.777, 8.812, -1.78], [3.777, 1.259, -1.78], [3.777, 3.777, -1.78], [1.259, 6.294, -1.78], [1.259, 8.812, -1.78], [1.259, 1.259, -1.78], [1.259, 3.777, -1.78], [3.777, 7.553, -0.89], [3.777, 10.071, -0.89], [3.777, 2.518, -0.89], [3.777, 5.036, -0.89], [1.259, 7.553, -0.89], [1.259, 10.071, -0.89], [1.259, 2.518, -0.89], [1.259, 5.036, -0.89], [0.0, 5.036, 0.0], [0.0, 7.553, 0.0], [0.0, 0.0, 0.0], [0.0, 2.518, 0.0], [2.518, 5.036, 0.0], [2.518, 7.553, 0.0], [2.518, 0.0, 0.0], [2.518, 2.518, 0.0], [0.0, 6.294, 0.89], [0.0, 8.812, 0.89], [0.0, 1.259, 0.89], [5.036, 3.777, 0.89], [2.518, 6.294, 0.89], [2.518, 8.812, 0.89], [2.518, 1.259, 0.89], [2.518, 3.777, 0.89], [1.259, 3.777, 1.78], [1.259, 6.294, 1.78], [1.259, 8.812, 1.78], [1.259, 1.259, 1.78], [3.777, 3.777, 1.78], [3.777, 6.294, 1.78], [3.777, 8.812, 1.78], [3.777, 1.259, 1.78], [1.259, 5.036, 2.67], [1.259, 7.553, 2.67], [1.259, 0.0, 2.67], [1.259, 2.518, 2.67], [3.777, 5.036, 2.67], [3.777, 7.553, 2.67], [3.777, 0.0, 2.67], [3.777, 2.518, 2.67], [2.518, 2.518, 3.561], [2.518, 5.036, 3.561], [2.518, 7.553, 3.561], [2.518, 0.0, 3.561], [5.036, 2.518, 3.561], [5.036, 5.036, 3.561], [5.036, 7.553, 3.561], [0.0, 0.0, 3.561], [5.035, 3.776, 4.446], [-0.0, 8.813, 4.446], [5.034, 1.258, 4.446], [-0.002, 6.295, 4.446], [2.518, 6.295, 4.456], [2.518, 8.813, 4.456], [2.518, 3.776, 4.455], [2.519, 1.258, 4.456], [3.789, 6.295, 5.342], [1.245, 3.776, 5.34], [3.79, 8.812, 5.343], [1.245, 1.257, 5.341], [1.245, 8.814, 5.34], [3.79, 3.777, 5.342], [1.244, 6.3, 5.34], [3.79, 1.262, 5.343], [3.789, 7.556, 6.233], [1.246, 10.07, 6.234], [3.789, 5.036, 6.232], [1.246, 2.515, 6.229], [1.242, 7.558, 6.233], [1.243, 5.038, 6.226], [3.789, 10.073, 6.231], [3.79, 2.519, 6.234], [2.514, 7.556, 7.073], [2.514, 5.036, 7.069], [2.519, 10.074, 7.076], [2.516, 2.516, 7.074], [5.035, 5.032, 7.173], [5.033, 7.555, 7.179], [-0.003, 10.077, 7.177], [0.004, 2.518, 7.174], [2.513, 6.297, 7.922], [2.522, 3.775, 7.924], [2.512, 8.814, 7.932], [2.521, 1.26, 7.935], [5.034, 3.773, 8.099], [5.034, 8.819, 8.104], [-0.008, 6.293, 8.096], [5.039, 1.262, 8.107], [3.689, 6.303, 8.909], [1.346, 3.783, 8.906], [1.327, 6.295, 8.898], [3.691, 8.805, 8.921], [3.698, 3.774, 8.91], [1.347, 1.269, 8.925], [1.332, 8.818, 8.922], [3.7, 1.258, 8.918], [3.347, 10.063, 9.717], [3.35, 5.035, 9.708], [1.717, 5.043, 9.719], [1.653, 7.554, 9.726], [3.297, 7.546, 9.751], [1.718, 10.084, 9.74], [1.699, 2.536, 9.735], [3.352, 2.517, 9.748], [1.194, 2.564, 11.024], [1.355, 5.072, 11.058], [3.784, 5.037, 11.024], [3.851, 10.032, 11.044], [1.193, 7.548, 11.025], [3.614, 7.486, 11.105], [3.854, 2.524, 11.047], [1.303, 10.108, 11.106], [5.091, 3.932, 11.724], [5.081, 1.325, 11.889], [4.914, 8.438, 11.921], [2.592, 6.133, 12.107], [2.538, 0.008, 12.528], [-0.053, 5.239, 13.983], [1.646, 8.189, 14.006], [3.333, 1.949, 13.923], [0.811, 2.693, 14.527], [4.263, 9.426, 14.51], [2.546, 5.977, 14.836], [3.483, 3.701, 15.718], [0.116, 7.048, 15.76], [1.82, 0.328, 15.522], [1.004, 4.597, 16.519], [2.764, 8.033, 16.507], [4.4, 1.275, 16.434], [3.617, 5.62, 17.465], [0.306, 9.031, 17.414], [1.929, 2.238, 17.39], [1.204, 6.603, 18.288], [2.864, 9.982, 18.286], [4.518, 3.225, 18.299], [2.078, 4.214, 19.208], [3.806, 7.606, 19.17], [0.418, 0.911, 19.204], [4.706, 5.202, 20.117], [1.348, 8.564, 20.042], [2.997, 1.854, 20.086], [2.277, 6.213, 20.974], [3.923, 9.538, 20.936], [0.528, 2.856, 21.097], [4.909, 7.211, 21.821], [1.466, 0.439, 21.774], [3.109, 3.833, 21.86]]}}], "notes_on_the_results": {"notes": ["the search could add or remove atoms at the chemical potentials given, as if from a reservoir, and the interface energy includes what that gained; had the two crystals been their only source, with pure elements left over, the same cells would give −4.39 J/m², or less if those elements reacted in turn"]}, "run_times": ["structure search with the learned potential PET-MAD, 5 runs (116 to 249 atoms): 686 to 1,978 s each on 16 vCPUs (AMD EPYC).", "r²SCAN relaxation in our DFT code, 2 runs (116 to 239 atoms): 369 to 701 s each on 16 vCPUs (Intel Xeon).", "r²SCAN single point in our DFT code, 2 runs (116 to 239 atoms): 305 to 1,521 s each on 16 vCPUs (Intel Xeon)."]}